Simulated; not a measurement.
{"formula": "PbAlO(BO3)", "space_group": "Pnma", "property": "the elastic constants, and the bulk, shear and Young's moduli", "method": {"name": "small strains, starting from the crystal as relaxed in vdW-DF3-opt2", "program": "VASP 6.6.1", "run_in": "vdW-DF3-opt2", "as_run": ["VASP strained the relaxed crystal, in vdW-DF3-opt2."], "by_quantity": ["bulk modulus: vdW-DF3-opt2, Hill's mean"], "in_general": "The cell is strained slightly along each independent direction, its atoms are relaxed, and the elastic constants are read from the stresses, in the ground state's own method and magnetic order. The moduli are Hill's means for a dense polycrystal at 0 K. They say how a perfect crystal gives at first, and nothing of when it yields or breaks. Our DFT code, VASP or ABINIT gives the forces and stresses, and our own scripts fit the constants to them. Outside our DFT code they also relax the atoms, and they correct VASP's stress for its cutoff."}, "notes": ["VASP strained the relaxed crystal, in vdW-DF3-opt2."], "caution": "Some of these results are doubtful; see the notes after them.", "values": {"bulk_modulus_in_GPa": 86, "shear_modulus_in_GPa": 51, "Young's_modulus_in_GPa": 127}, "structure": {"cell": {"a": 6.833, "b": 5.769, "c": 8.2}, "sites": [["Pb", "4c", 0.0482, 0.25, 0.3603], ["Al", "4a", 0, 0, 0], ["B", "4c", 0.2714, 0.25, 0.757], ["O", "4c", 0.1699, 0.25, 0.9033], ["O", "4c", 0.396, 0.25, 0.3923], ["O", "8d", 0.1756, 0.5428, 0.1836]], "relaxed_in": "vdW-DF3-opt2", "starting_structure": "a measured one from the Crystallography Open Database"}, "notes_on_the_results": {"notes": ["Elastic constants in GPa (atoms relaxed under strains of about 1%, x along a and y in the plane of a and b): C₁₁ = 87.4, C₁₂ = 35.7, C₁₃ = 88.4, C₂₂ = 230, C₂₃ = 69.2, C₃₃ = 156, C₄₄ = 89.9, C₅₅ = 73.8, C₆₆ = 56.1.", "A polycrystal, by Hill's mean: bulk modulus 85.6 GPa, shear modulus 50.6 GPa, Young's modulus 127 GPa, Poisson's ratio 0.25. The crystal is so anisotropic that the mean is only a rough guide, since Reuss's and Voigt's bounds put the shear modulus between 38.5 and 62.6 GPa."]}, "run_times": {"this_calculation": ["The learned potential PET-OMat, finite-difference Hessian to precondition DFT's relaxation, 7 runs (28 atoms): 10 to 14 s each on 4 vCPUs (Intel Xeon), summing to 86 s.", "VASP, vdW-DF3-opt2 relaxation in a fixed cell for the elastic constants, 7 runs (28 atoms, 72 k-points): from 3.5 min (3 steps) to 12 min (5 steps) on 32 vCPUs, summing to 56 min.", "Together these used 30 vCPU-hours."]}}